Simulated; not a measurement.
{"formula": "Pd5SnBi", "space_group": "P4/mmm", "property": "Bader charges", "method": {"name": "r²SCAN, with Bader's analysis of the density", "program": "our DFT code", "known_error": "In our tests on over 100 crystals, our DFT code's and VASP's mean charges of an element differed by 0.01 e in the median, and by about 0.3 e at most, in perchlorates, where our DFT code's match a calculation with all the electrons."}, "notes": ["A Bader charge is not an oxidation state: in a salt it's usually smaller, and in an alloy it also counts how the atoms share the space.", "Our own script averages the atoms' charges, and gives any maximum of the density on a bond between two like atoms of a non-metal or metalloid to those atoms.", "Electrons between the atoms, as in an electride, count as an atom's unless the density has a maximum there.", "The values leave out spin–orbit coupling."], "values": {"mean_charges_e": {"Pd": -0.27, "Sn": 0.86, "Bi": 0.5}, "mean_basin_volumes_Å3": {"Pd": 17.6, "Sn": 15.6, "Bi": 22.6}}, "structure": {"cell": {"a": 4.024, "c": 7.786}, "sites": [["Pd", "1a", 0, 0, 0], ["Pd", "4i", 0, 0.5, 0.2531], ["Sn", "1c", 0.5, 0.5, 0], ["Bi", "1b", 0, 0, 0.5]], "relaxed_in": "r²SCAN", "starting_structure": "a calculated one from the Open Quantum Materials Database"}, "ground_state": {"method": "r²SCAN", "program": "our DFT code", "energy_above_hull_meV_per_atom": 34, "magnetic_order": "none"}, "run_times": {"this_property": ["Our DFT code, r²SCAN single point with Bader charges (7 atoms, 720 k-points): 21 s on 4 vCPUs (AMD EPYC)."]}}